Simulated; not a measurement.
{"material": "BaGeO₃/PbTiO₃ on GdScO₃(001)", "family": "junctions of perovskite oxides", "design": {"substrate": "GdScO3", "face": "001", "first": "BaGeO3", "second": "PbTiO3"}, "method": "PAW at 520 eV. Each layer is relaxed in r²SCAN as a strained bulk crystal. Its band edges are those of a dielectric-dependent hybrid, which is PBE0 with its share of exact exchange set once to the inverse of the layer's electronic permittivity in r²SCAN. r²SCAN adds the shifts from a finer k-mesh and from spin–orbit coupling. The potentials at the atoms of an r²SCAN superlattice line up the two layers, whose middles are held while the interfaces relax, and the barriers are the mean of its two interfaces'.", "check_against_measurements": {"summary": "The barrier for holes was compared with five measured junctions (Schafranek et al., 2011; Treske et al., 2015; Baniecki et al., 2017; Kim et al., 2019; Hoffmann et al., 2026), which are too few for a verdict. Two of the five are photoemission values that their authors think 0.3 and 0.4 eV too small, and two more junctions were left out since laboratories disagree. Its mean error was 0.58 eV in a value, more than the measured values' mean size of 0.34 eV, and 0.43 eV in a change between two junctions, which beats predicting no change (0.73 eV) only through one of the five. Two barriers calculated as 1.1 eV were measured as 0.16 and 0.30 eV, and one calculated as −0.54 eV as 0.15 eV. HSE06, which hadn't been chosen beforehand, did better on the same five, with 0.37 eV in a value and 0.16 eV in a change. The barrier for electrons did worse than predicting no change, with a mean error of 1.2 eV on six junctions, whose values were derived from valence offsets and gaps, or from tunnelling fits that their authors call underestimates (Kim et al., 2017 and 2019; Cho et al., 2021). Alloys and the gaps are unchecked.", "properties": {"barrier for holes": {"bar": "missed, with too few cases, an error in a change of 0.43 eV, against a bar of 0.35 and 0.73 for predicting no change, and an error in a value of 0.58 eV, against a bar of 0.17", "least_change_taken_as_resolved": "0.75 eV"}}, "failed": {"barrier for electrons": "an error in a change of 0.83 eV, against a bar of 0.13 and 0.27 for predicting no change"}}, "no_result": "A layer has next to no gap in r²SCAN, so it has no permittivity to set the hybrid by.", "run_times": ["r²SCAN relaxation of a strained layer in the DFT code, 4 runs (20 atoms): 23 to 34 s each on 16 vCPUs (AMD EPYC, Intel Xeon).", "r²SCAN bands and permittivity of a strained layer in the DFT code, with no result: 8 s on 16 vCPUs (AMD EPYC).", "r²SCAN bands and permittivity of a strained layer in the DFT code (20 atoms): 86 s on 16 vCPUs (AMD EPYC).", "r²SCAN relaxation of the superlattice (120 atoms): 308 s on 16 vCPUs (Intel Xeon)."]}